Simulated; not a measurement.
{"formula": "Ba2Cu(OH)6", "space_group": "P2_1/c", "property": "surface energy and band edges", "of": {"face": "(1 0 -1)", "termination": "H, with O at 0.88 Å beneath it as cut"}, "method": {"name": "r²SCAN on a slab, with HSE06 for the band edges that are marked so", "program": "dft", "known_error": "Magnets with a gap are untested, and on ten faces of other crystals ionisation energies were on average 0.8 eV too low in r²SCAN and 0.4 eV off in HSE06, and up to 1.7 and 1.1 too low."}, "notes": ["The slab was started in the crystal's magnetic order, and no other was tried at the face.", "The moments are sizes, for each element's outermost atoms, however deep those lie. Each is within a sphere whose radius is about 0.4 of its atom's shortest bond, so a change in that bond at the face changes the value by that alone.", "The cut isn't flat, but goes round some atoms.", "The cut breaks 11.1 Ba–O (2.76 to 2.92 Å) bonds per nm², besides 3.7 H···O (1.89 Å) hydrogen bonds, for the two new faces together.", "The slab's atoms weren't shaken in DFT, so any distortion that orders the orbitals at the face may have been missed. In our tests with a U on six faces whose ions have a choice of orbitals, shaking lowered two surface energies, by 12 and 23%.", "The slab is bare and stoichiometric. A learned potential (PET-OMat) chose its cut and starting positions, from which r²SCAN relaxed it, with its middle held. A reconstruction may have been missed.", "The remaining notes are on the crystal's structure and ground state.", "r²SCAN can choose the wrong magnetic order, or give one to a crystal that really has none."], "caution": "The crystal's structure or ground state is in some doubt; see the notes after the results.", "values": {"surface_energy_J_per_m2": 0.39, "ionisation_energy_eV": 4.21, "electron_affinity_eV": 2.27, "ionisation_energy_hse06_eV": 5.38, "electron_affinity_hse06_eV": 1.07, "gap_at_face_eV": 1.94, "tensile_surface_stress_averaged_over_directions_N_per_m": 0.0, "outer_atoms_move_out_from_slab_middle_A": {"H": -0.05}, "moment_within_spheres_of_topmost_atoms_μB": {"Cu": 0.66}, "their_moment_within_spheres_in_the_crystal_μB": {"Cu": 0.67}}, "structure": {"cell": {"a": 6.011, "b": 6.504, "c": 10.038, "beta": 124.08}, "sites": [["Ba", "4e", 0.2858, 0.0693, 0.7485], ["Cu", "2a", 0, 0, 0], ["O", "4e", 0.1389, 0.0266, 0.2279], ["O", "4e", 0.1905, 0.7383, 0.0388], ["O", "4e", 0.451, 0.2492, 0.0602], ["H", "4e", 0.2703, 0.5811, 0.7921], ["H", "4e", 0.2789, 0.7372, 0.9814], ["H", "4e", 0.3455, 0.1488, 0.4782]], "relaxed_in": "r²SCAN", "starting_structure": "a measured one from the Crystallography Open Database", "slab": {"atoms": 90, "thickness_A": 18.0, "surface_cell": {"a": 6.5, "b": 8.32, "gamma": 90.0}}}, "ground_state": {"method": "r²SCAN", "program": "dft", "energy_above_hull_meV_per_atom": 0, "magnetic_order": "antiferromagnetic", "kind_of_order_is_decided_in_this_method": false}, "notes_on_the_results": {"notes": ["The remaining notes are on the crystal's structure and ground state.", "The magnetic order is undecided, since the lowest states are too close to rank with confidence.", "The gap depends on the order: in r²SCAN and on the same k-points, another state, with a net moment of 1.0 μB per formula unit, has a gap that is 0.12 eV narrower.", "Without a U, the gap in r²SCAN of a compound with moments on an open d shell can be several times too narrow."]}, "run_times": {"this_property": ["The learned potential PET-OMat, first guess at the structure, which DFT may not use (30 atoms): 13 s on 4 vCPUs (AMD EPYC).", "The learned potential PET-OMat, screening and relaxations of candidate slabs, 4 runs: from 2.1 min (at most 96 atoms, 1 face) to 9.6 min (at most 96 atoms, 11 faces) on 16 vCPUs, summing to 20 min.", "r²SCAN relaxation in a fixed cell, 8 runs (spin-polarised, cell with vacuum): from 44 s (60 atoms, 6 k-points, 7 steps) to 1.9 min (90 atoms, 9 k-points, 6 steps) on 16 vCPUs (AMD EPYC), summing to 9.5 min.", "r²SCAN single point, 17 runs (spin-polarised): from 15 s (30 atoms, 48 k-points) to 2.5 min (90 atoms, 20 k-points, cell with vacuum) on 16 vCPUs (AMD EPYC), summing to 15 min.", "r²SCAN single point with band energies, 5 runs (spin-polarised): from 10 s (30 atoms, 24 k-points, bands at 1 k-point) to 3.6 min (90 atoms, 20 k-points, bands at 20 k-points, cell with vacuum) on 16 vCPUs (AMD EPYC), summing to 13 min.", "HSE06 single point with band energies (30 atoms, 24 k-points, bands at 2 k-points, spin-polarised): 51 s on 16 vCPUs (AMD EPYC).", "HSE06 single point, 4 runs (60 atoms, spin-polarised, cell with vacuum): from 92 s (4 k-points) to 3.0 min (6 k-points) on 16 vCPUs (AMD EPYC), summing to 8.0 min.", "Together these used 18 vCPU-hours.", "These runs were for 4 cuts of its faces together."]}}